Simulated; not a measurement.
{"formula": "Ca7Pt2Ag2", "space_group": "Imm2", "property": "relaxed structure and formation energy", "method": {"name": "r²SCAN", "program": "our DFT code", "known_error": "On alloys and other crystals with few anions or none in our tests, it missed measured formation enthalpies by 0.05 eV per atom and volumes by 1.5% on average. Its competing phases and elements may have used any of our builds. Put on one zero, their energies agreed within 0.13 meV per atom in nine of ten, but about one magnetic run in fifty ended in another state."}, "notes": ["A learned potential took the relaxation's first steps, and DFT finished it. No distortion of lower symmetry was looked for, except any that an order of spins or orbitals brings, so the crystal may be unstable against one.", "The values with spin–orbit coupling rest on a further run, with no atom moved. All the others leave it out. In our tests on six compounds, our DFT code and VASP differed by 0.01 eV per atom on average in the coupling's effect on the formation energy.", "The hull is built from a list of measured and predicted phases of these elements, in the same method. Most of those were relaxed by a learned potential and then loosely by DFT, which in a few left the potential's cell as it was.", "In our tests the cohesive energies of 22 transition metals missed by 0.4 eV per atom on average, and a compound carries its elements' errors in proportion.", "The states at the Fermi level are averaged over about 0.1 eV.", "A label such as Ca1 counts that element's sites, in the structure's order.", "The formation energy is relative to fcc Ca, fcc Pt and fcc Ag.", "Our list of phases has no other structure of this formula, so none was compared."], "values": {"formation_energy_eV_per_atom": -0.536, "energy_above_hull_meV_per_atom": 45, "cohesive_energy_eV_per_atom": 3.42, "band_gap_eV": 0.0, "states_at_fermi_level_per_eV_per_atom": 0.49, "unenhanced_sommerfeld_coefficient_mJ_per_K2_per_mol_of_atoms": 1.16, "density_g_per_cm3": 4.78, "volume_Å3_per_atom": 28.0, "magnetic_order": "none", "formation_energy_with_spin_orbit_eV_per_atom": -0.517, "band_gap_with_spin_orbit_eV": 0.0, "states_at_fermi_level_with_spin_orbit_per_eV_per_atom": 0.5, "dimensions_of_bonding": 3, "is_polar": true, "nearest_neighbours_Å": {"Ca–Pt": 2.94, "Ca–Ag": 3.1}, "neighbours": {"Ca1": "3 Ag (2 at 3.10 and 1 at 3.14 Å), 8 Ca (4 at 3.75 and 4 at 3.88 Å) and 2 Pt at 3.81 Å", "Ca2": "2 Pt at 3.00 Å, 3 Ag (1 at 3.12 and 2 at 3.24 Å) and 6 Ca at 3.58 to 3.84 Å", "Ca3": "3 Pt (2 at 2.94 and 1 at 3.08 Å), 1 Ag at 3.14 Å and 8 Ca at 3.58 to 3.75 Å", "Ca4": "3 Pt (2 at 3.02 and 1 at 3.64 Å), 2 Ag at 3.14 Å and 8 Ca at 3.58 to 3.97 Å", "Pt": "9 Ca (7 at 2.94 to 3.08 and 2 at 3.64 to 3.81 Å)", "Ag1": "7 Ca (2 at 3.12 and 5 at 3.14 Å)", "Ag2": "8 Ca (2 at 3.10, 2 at 3.14 and 4 at 3.24 Å)"}, "lowest_mixture_of_other_formulas": [{"formula": "Ca7Pt3", "space_group": "Pnma", "share_of_atoms": 0.606, "formation_energy_eV_per_atom": -0.769, "structure_is_by_analogy": true}, {"formula": "CaAg", "space_group": "Cmcm", "share_of_atoms": 0.273, "formation_energy_eV_per_atom": -0.306, "structure_is_from": "the Materials Project"}, {"formula": "Ca5Ag3", "space_group": "I4/mcm", "share_of_atoms": 0.121, "formation_energy_eV_per_atom": -0.257, "structure_is_from": "the Materials Project"}], "energy_above_that_mixture_meV_per_atom": 45}, "structure": {"cell": {"a": 4.146, "b": 15.579, "c": 9.537}, "sites": [["Ca", "2a", 0, 0, 0], ["Ca", "4d", 0, 0.1217, 0.4108], ["Ca", "4d", 0, 0.3131, 0.6182], ["Ca", "4d", 0, 0.3565, 0.2479], ["Pt", "4d", 0, 0.2391, 0.9173], ["Ag", "2a", 0, 0, 0.6709], ["Ag", "2b", 0, 0.5, 0.7424]], "relaxed_in": "r²SCAN", "before_relaxation": {"source": "a calculated one from the Alexandria database", "space_group": "Imm2", "cell": {"a": 4.137, "b": 15.738, "c": 9.59}, "sites": [["Ca", "2a", 0, 0, 0], ["Ca", "4d", 0, 0.1219, 0.4134], ["Ca", "4d", 0, 0.3136, 0.6201], ["Ca", "4d", 0, 0.3556, 0.25], ["Pt", "4d", 0, 0.2398, 0.9187], ["Ag", "2a", 0, 0, 0.6717], ["Ag", "2b", 0, 0.5, 0.744]]}}, "notes_on_the_results": {"notes": ["No lower state came from starting with parallel spins."]}, "run_times": {"relaxation_and_ground_state": ["The learned potential PET-MAD, first guess at the structure, which DFT may not use (11 atoms): 14 s on 4 vCPUs (AMD EPYC).", "Our DFT code, r²SCAN single point, 5 runs (11 atoms): from 22 s (135 k-points, light settings) to 53 s (288 k-points) on 4 vCPUs (AMD EPYC), summing to 3.5 min.", "Our DFT code, r²SCAN relaxation (11 atoms, 135 k-points, 4 steps): 15 s on 16 vCPUs (AMD EPYC).", "Our DFT code, r²SCAN single point with band energies (11 atoms, 160 k-points, bands at 160 k-points): 37 s on 16 vCPUs (AMD EPYC).", "Our DFT code, r²SCAN single point with density of states (11 atoms, 81 k-points, 648-point k-mesh for the density of states): 18 s on 16 vCPUs (AMD EPYC).", "Our DFT code, r²SCAN+SOC single point with density of states (11 atoms, 81 k-points, 648-point k-mesh for the density of states): 59 s on 16 vCPUs (AMD EPYC).", "Together these used 49 vCPU-minutes."]}}